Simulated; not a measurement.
{"formula": "Ba2CaSnSe4", "space_group": "P2/m", "property": "Seebeck coefficient against doping and temperature", "of": {"carriers": "electrons"}, "method": {"name": "Boltzmann equation at a constant relaxation time, on HSE06's bands with spin–orbit coupling, as our own script fitted them to its levels and r²SCAN's", "program": "The DFT code and BoltzTraP2 26.3.1", "known_error": "In our only tests with gaps over 1 eV in r²SCAN, on three oxides and TiCoSb, whose gaps reach 2.2 eV, it fell short of all 14 measured coefficients, typically by a third."}, "notes": ["BoltzTraP2 interpolated the bands from 563 k-points that symmetry leaves distinct, and misses further points near the edges by about 1 meV.", "Each mass is that of one parabolic band with as many electrons and the same conductivity or Seebeck coefficient.", "The values without an axis are for grains of all orientations side by side. In so low a symmetry the axes are the conductivity's principal ones, which are found anew at each doping and temperature.", "While one sign of carrier conducts, the coefficient depends on how the relaxation time changes with energy, and not on its length. The second set of values has scattering in proportion to the density of states, which in doped crystals missed measurements by more, nearly always falling short, and sometimes had the wrong sign.", "Doping only moves the Fermi level in the static crystal's bands, which is crude at 10²¹ per cm³. Phonon drag and polarons are left out, and whether the crystal can be so doped or so heated isn't calculated.", "The remaining notes are on the crystal's structure and ground state.", "The gap in r²SCAN+rVV10 is typically 20 to 30% too narrow, by our tests."], "values": {"net_doping_per_cm3": [1e+18, 1e+19, 1e+20, 1e+21], "seebeck_coefficient_microvolt_per_K": {"300 K": [-499, -305, -136, -39], "600 K": [-603, -406, -218, -76], "900 K": [-662, -464, -271, -108]}, "seebeck_coefficient_with_scattering_by_density_of_states_microvolt_per_K": {"300 K": [-414, -228, -87, -20], "600 K": [-529, -333, -155, -37], "900 K": [-590, -393, -204, -57]}, "seebeck_coefficient_by_axis_microvolt_per_K": {"best conducting": {"300 K": [-494, -301, -138, -48], "600 K": [-610, -413, -228, -86], "900 K": [-675, -477, -284, -118]}, "second": {"300 K": [-490, -297, -132, -35], "600 K": [-595, -398, -212, -72], "900 K": [-656, -458, -266, -107]}, "third": {"300 K": [-518, -320, -138, -29], "600 K": [-604, -406, -213, -61], "900 K": [-652, -454, -259, -91]}}, "conductivity_over_relaxation_time_1e18_per_ohm_m_s": {"300 K": [0.064, 0.64, 6.4, 57], "600 K": [0.063, 0.63, 6.2, 55], "900 K": [0.06, 0.6, 5.9, 52]}, "conductivity_over_relaxation_time_by_axis_1e18_per_ohm_m_s": {"best conducting": {"300 K": [0.073, 0.72, 7.0, 75], "600 K": [0.072, 0.71, 7.1, 73], "900 K": [0.071, 0.71, 7.1, 70]}, "second": {"300 K": [0.069, 0.68, 6.4, 52], "600 K": [0.063, 0.62, 6.1, 50], "900 K": [0.057, 0.57, 5.6, 48]}, "third": {"300 K": [0.052, 0.53, 5.7, 43], "600 K": [0.054, 0.54, 5.4, 41], "900 K": [0.05, 0.5, 4.9, 38]}}, "fermi_level_above_the_conduction_band_bottom_eV": {"300 K": [-0.07, -0.01, 0.08, 0.29], "600 K": [-0.22, -0.1, 0.04, 0.28], "900 K": [-0.39, -0.21, -0.01, 0.27]}, "conductivity_mass_in_electron_masses": {"300 K": [0.44, 0.44, 0.44, 0.5], "600 K": [0.45, 0.45, 0.45, 0.52], "900 K": [0.47, 0.47, 0.48, 0.54]}, "seebeck_mass_in_electron_masses": {"300 K": [1.0, 1.1, 1.1, 1.3], "600 K": [1.2, 1.2, 1.2, 1.3], "900 K": [1.2, 1.2, 1.3, 1.3]}, "highest_power_factor_over_relaxation_time_1e10_W_per_m_K2_s": {"300 K": 12, "600 K": 37, "900 K": 64}, "doping_at_that_power_factor_per_cm3": {"300 K": 2e+20, "600 K": 4e+20, "900 K": 6e+20}, "seebeck_coefficient_at_that_power_factor_microvolt_per_K": {"300 K": -96, "600 K": -129, "900 K": -141}, "with_a_coefficient_of_at_least_100_microvolt_per_K": {"highest_power_factor_over_relaxation_time_1e10_W_per_m_K2_s": {"300 K": 12}, "doping_at_that_power_factor_per_cm3": {"300 K": 2e+20}, "seebeck_coefficient_at_that_power_factor_microvolt_per_K": {"300 K": -102}}, "gap_of_these_bands_eV": 2.11}, "structure": {"cell": {"a": 7.681, "b": 4.445, "c": 7.739, "beta": 109.38}, "sites": [["Ba", "1a", 0, 0, 0], ["Ba", "1f", 0, 0.5, 0.5], ["Ca", "1e", 0.5, 0.5, 0], ["Sn", "1g", 0.5, 0, 0.5], ["Se", "2m", 0.2748, 0, 0.7617], ["Se", "2n", 0.2724, 0.5, 0.2532]], "relaxed_in": "r²SCAN+rVV10", "starting_structure": "a calculated one from the Alexandria database"}, "ground_state": {"method": "r²SCAN+rVV10", "program": "dft", "energy_above_hull_meV_per_atom": 75, "magnetic_order": "none"}, "notes_on_the_results": {"notes": ["The bands are r²SCAN's, corrected by a fit to HSE06's own levels at 38 k-points. Near the edges the fit misses a point that is left out of it by about 3 meV, on average.", "The bands have a gap of 2.11 eV, against a gap of 1.75 eV in r²SCAN with spin–orbit coupling.", "Within 0.3 eV of their bottom, the conduction bands have minima at Γ (one valley), at the zone-boundary point k = (0.5, 0.5, −0.5) (one valley, shared by 2 bands, 0.02 eV higher), at the zone-boundary point k = (0.5, 0, 0) (one valley, 0.10 eV higher) and at the zone-boundary point k = (0, 0, 0.5) (one valley, 0.23 eV higher). Here k is in the reciprocal axes of the conventional cell. Valleys with a barrier of under 15 meV between them count as one.", "The highest power factor is sought among the dopings of 10¹⁷ to 10²¹ per cm³ that give the coefficient the carriers' own sign, and leave the Fermi level within 0.5 eV of the gap. At 300 K its coefficient is under 100 μV/K in size, so the carriers' own conduction of heat would leave a poor thermoelectric."]}, "run_times": {"this_property": ["r²SCAN single point, 2 runs (8 atoms): 8 s (36 k-points) and 13 s (144 k-points) on 4 vCPUs (AMD EPYC).", "r²SCAN single point with band energies, 2 runs (8 atoms, 36 k-points): 13 s (bands at 52 k-points) and 22 s (bands at 95 k-points) on 4 vCPUs (AMD EPYC).", "r²SCAN+SOC single point with band energies, 9 runs (8 atoms, 36 k-points): from 16 s (bands at 8 k-points) to 56 s (bands at 90 k-points) on 16 vCPUs (Intel Xeon), summing to 5.9 min.", "Gaussian-process model of a hybrid's correction to the bands, 3 runs: 1 s each on 4 vCPUs (Intel Xeon), summing to 3 s.", "HSE06+SOC single point with band energies, 2 runs (8 atoms, 18 k-points, light settings): 96 s (bands at 12 k-points) and 3.3 min (bands at 18 k-points) on 16 vCPUs (Intel Xeon).", "BoltzTraP2, band interpolation and Boltzmann transport (8 atoms, 6 bands, 563 irreducible k-points): 4 s on 4 vCPUs (Intel Xeon).", "BoltzTraP2, band interpolation and search for valleys (8 atoms, 6 bands, 563 irreducible k-points): 3 s on 4 vCPUs (Intel Xeon).", "Together these used 3.0 vCPU-hours."]}}